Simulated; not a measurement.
{"formula": "Rh3InC", "space_group": "Pm-3m", "property": "relaxed structure and formation energy", "method": {"name": "r²SCAN", "program": "dft", "known_error": "On alloys and other crystals with few anions or none in our tests, it missed measured formation enthalpies by 0.05 eV per atom and volumes by 1.5% on average. Its competing phases and elements may have used any of our builds. Put on one zero, their energies agreed within 0.13 meV per atom in nine of ten, but about one magnetic run in fifty ended in another state."}, "notes": ["A learned potential took the relaxation's first steps, and DFT finished it. No distortion of lower symmetry was looked for, except any that an order of spins or orbitals brings, so the crystal may be unstable against one.", "The hull is built from a list of measured and predicted phases of these elements, in the same method. Most of those were relaxed by a learned potential and then loosely by DFT, which in a few left the potential's cell as it was.", "In our tests the cohesive energies of 22 transition metals missed by 0.4 eV per atom on average, and a compound carries its elements' errors in proportion.", "Our list of phases has no other structure of this formula, so none was compared."], "caution": "Some of these results are doubtful; see the notes after them.", "structure": {"cell": {"a": 4.083}, "sites": [["Rh", "3c", 0, 0.5, 0.5], ["In", "1a", 0, 0, 0], ["C", "1b", 0.5, 0.5, 0.5]], "relaxed_in": "r²SCAN", "before_relaxation": {"source": "a calculated one from the Open Quantum Materials Database", "space_group": "Pm-3m", "cell": {"a": 4.12}, "sites": [["Rh", "3c", 0, 0.5, 0.5], ["In", "1a", 0, 0, 0], ["C", "1b", 0.5, 0.5, 0.5]]}}, "values": {"formation_energy_eV_per_atom": -0.203, "energy_above_hull_meV_per_atom": 32, "cohesive_energy_eV_per_atom": 5.47, "band_gap_eV": 0.0, "states_at_fermi_level_per_eV_per_atom": 0.17, "unenhanced_sommerfeld_coefficient_mJ_per_K2_per_mol_of_atoms": 0.41, "density_g_per_cm3": 10.63, "volume_Å3_per_atom": 13.61, "magnetic_order": "none", "dimensions_of_bonding": 3, "is_polar": false, "nearest_neighbours_Å": {"Rh–C": 2.04, "Rh–In": 2.89}, "neighbours": {"Rh": "2 C at 2.04 Å (180° apart), 8 Rh at 2.89 Å and 4 In at 2.89 Å", "In": "12 Rh at 2.89 Å [cuboctahedron]", "C": "6 Rh at 2.04 Å [CRh₆ octahedron]"}, "lowest_mixture_of_other_formulas": [{"formula": "Rh6In2C", "space_group": "Fm-3m", "share_of_atoms": 0.9, "formation_energy_eV_per_atom": -0.26, "structure_is_by_analogy": true}, {"formula": "C", "share_of_atoms": 0.1}], "energy_above_that_mixture_meV_per_atom": 32}, "notes_on_the_results": {"notes": ["The states at the Fermi level are averaged over about 0.1 eV. Its bands overlap so little that this average may be what gives it most of them, so they and the Sommerfeld coefficient are only rough.", "The formation energy is relative to fcc Rh, tetragonal In and graphite.", "No lower state came from starting with parallel spins.", "It has no gap, as the valence and conduction bands overlap, by at least 0.18 eV.", "Its bands, in r²SCAN, touch or overlap only slightly, and that functional can close a real gap."]}, "run_times": {"relaxation_and_ground_state": ["The learned potential PET-MAD, first guess at the structure, which DFT may not use (5 atoms): 16 s on 4 vCPUs (AMD EPYC).", "r²SCAN single point, 5 runs (5 atoms): from 5 s to 6 s (both of those: 500 k-points, spin-polarised, light settings) on 4 vCPUs (AMD EPYC), summing to 28 s.", "r²SCAN relaxation (5 atoms, 9×9×9 k-mesh, 4 steps): 5 s on 4 vCPUs (AMD EPYC).", "r²SCAN single point with band energies, 3 runs (5 atoms, 686 k-points): from 6 s (bands at 12 k-points) to 11 s (bands at 385 k-points) on 4 vCPUs (AMD EPYC), summing to 27 s.", "Together these used 5.1 vCPU-minutes."]}}